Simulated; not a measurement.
{"formula": "Au2AsP2", "space_group": "C2/m", "property": "electric field gradients and quadrupole couplings", "method": {"name": "r²SCAN", "program": "dft", "known_error": "These runs use's own PAW data, which differ from the ground state's."}, "notes": ["The gradients are for atoms at rest. Vzz is the tensor's principal value of largest size. A coupling is the size of eQVzz/h, for the isotope's tabulated quadrupole moment Q (Stone, IAEA, INDC(NDS)-0833, 2021). A site's number counts its element's sites in the structure's order.", "Spin–orbit coupling is left out, which can move the gradients at and beside Au. In our tests it moved some heavy elements' by next to nothing, and Bi's in Bi₂Se₃ by over half."], "caution": "Some of these results are doubtful; see the notes after them.", "structure": {"cell": {"a": 5.94, "b": 14.712, "c": 4.866, "beta": 109.23}, "sites": [["Au", "4e", 0.25, 0.25, 0], ["Au", "4h", 0, 0.1194, 0.5], ["As", "4i", 0.2952, 0, 0.0209], ["P", "8j", 0.175, 0.3729, 0.6723]], "relaxed_in": "r²SCAN", "starting_structure": "a calculated one, made by putting other elements into a structure from the Materials Project or the Crystallography Open Database and relaxing it with the learned potential PET-OMat"}, "values": {"sites": {"Au1": {"Vzz_1e21_V_per_m2": -45.9, "asymmetry": 0.28, "Vzz_axis": "towards a neighbouring P", "isotope": "197Au", "quadrupole_coupling_size_MHz": 607, "highest_NQR_line_MHz": 307}, "Au2": {"Vzz_1e21_V_per_m2": -51.5, "asymmetry": 0.06, "Vzz_axis": "towards a neighbouring P", "isotope": "197Au", "quadrupole_coupling_size_MHz": 681, "highest_NQR_line_MHz": 341}, "As": {"Vzz_1e21_V_per_m2": -11.2, "asymmetry": 0.15, "isotope": "75As", "quadrupole_coupling_size_MHz": 84.0, "highest_NQR_line_MHz": 42.2}, "P": {"Vzz_1e21_V_per_m2": -7.23, "asymmetry": 0.71}}}, "ground_state": {"method": "r²SCAN", "program": "dft", "energy_above_hull_meV_per_atom": 0, "magnetic_order": "none"}, "notes_on_the_results": {"notes": ["By Löwdin's projections in the DFT code, Au1's d orbitals hold 9.67 electrons, and dxy + dx²−y² − (dxz + dyz)/2 − dz² is +0.21, with z along the axis of Vzz; Au2's d orbitals hold 9.65 electrons, and dxy + dx²−y² − (dxz + dyz)/2 − dz² is +0.21, with z along the axis of Vzz. These counts move charge from anions to cations, so they compare only between sites with like neighbours, and to about 0.03 electron. A positive imbalance makes Vzz more positive, but uneven p orbitals, which aren't counted, often outweigh it.", "The gradient at Au1 and Au2 is less sure than the known error says. Those of linear gold(I) were 11 to 38% too small, and those of square-planar gold(III) up to 1.9 mm/s off, most of all where the measured one is near zero.", "At As and P, a coarser mesh of k-points may change the gradient by up to a quarter, or by 0.04 × 10²¹ V/m² where it is small.", "The remaining notes are on the crystal's structure and ground state.", "The ground state's bands, in r²SCAN, touch or overlap only slightly, and that functional can close a real gap."]}, "run_times": {"this_property": ["r²SCAN single point with electric field gradients (10 atoms, 2,058 k-points): 46 s on 16 vCPUs (Intel Xeon).", "r²SCAN single point with electric field gradients on a coarser k-mesh as a check (10 atoms, 1,050 k-points): 74 s on 4 vCPUs (Intel Xeon).", "r²SCAN single point (10 atoms, 525 k-points): 15 s on 16 vCPUs (AMD EPYC).", "Together these used 21 vCPU-minutes."]}}